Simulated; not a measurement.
{"formula": "BaMn2TiSi2O10", "space_group": "P2_1/m", "property": "orbital make-up of the electronic states", "method": {"name": "r²SCAN+U (U = 1.7 eV on Mn and 1.4 eV on Ti), with Löwdin's projections of the states", "program": "our DFT code", "known_error": "In our tests on eleven compounds of Cr to Ni, VASP's U, which acts on other orbitals than our DFT code's, gave the d states 1 to 9 points more of the valence edge, in one made the lowest empty state another band's, and moved the d states' centre up by up to 0.4 eV and the anion's p down by up to 0.6 in the five where those were compared, while another choice of orbitals often changes a share by 10 to 60% of itself."}, "notes": ["Our DFT code projects the states on free atoms' orbitals, made orthogonal by Löwdin's method, and our own script averages over energy, so counts and shares are approximate.", "A shell's centre is the mean energy of the middle 80% of its filled states, over all its element's atoms, and its marks are the means around their 10% and 90% points. Its count includes its share of the bonds, so a formally empty shell has one too.", "What a shell has below the lowest energy that is counted, as in the 2s bands of N, O and F, is left out, so its count can be short.", "Energies are from the valence-band top, and states are counted down to −12 eV, or −17 for Ba 5p. A shell may have gaps between its marks, so its centre is a mean and needn't be a level. Weight in a distant band can pull a mark far out, and the centre too.", "The U lowers the filled states of the shell that it acts on and raises the empty ones, so these figures depend on its size.", "The shares of the highest filled and the lowest empty state are means over any states that are degenerate with them. Those within 0.3 eV can differ, since a flatter band nearby can outweigh that state.", "The rest of the states lies in shells that aren't named, such as most elements' outer s, or in no orbital, as between the atoms. Most metals' empty p shells aren't projected on, so their neighbours' counts and shares take in part of that weight.", "The empty d shell of Ba is projected on for the shares, and not for the counts.", "The d shell of Ba is wide enough to take in part of the neighbours' states, so its weight in the filled states can be too high.", "These states are calculated without spin–orbit coupling, which would split Ba 5p.", "The remaining notes are on the crystal's structure and ground state.", "In our tests on oxides, the gap in r²SCAN with a U missed measured ones by 0.5 eV on average, and was about as often too wide as too narrow.", "r²SCAN+U can choose the wrong magnetic order, or give one to a crystal that really has none."], "caution": "The crystal's structure or ground state is in some doubt; see the notes after the results.", "structure": {"cell": {"a": 5.32, "b": 6.832, "c": 11.182, "beta": 94.9}, "sites": [["Ba", "2e", 0.2679, 0.25, 0.4333], ["Mn", "2a", 0, 0, 0], ["Mn", "2e", 0.4956, 0.25, 1.0004], ["Ti", "2e", 0.7765, 0.25, 0.6672], ["Si", "4f", 0.2932, 0.5194, 0.7541], ["O", "2e", 0.1872, 0.25, 0.0692], ["O", "2e", 0.6832, 0.25, 0.2644], ["O", "2e", 0.7973, 0.25, 0.5156], ["O", "2e", 0.8044, 0.25, 0.9321], ["O", "4f", 0.0087, 0.0424, 0.7125], ["O", "4f", 0.3511, 0.0136, 0.899], ["O", "4f", 0.5009, 0.5632, 0.3298]], "relaxed_in": "r²SCAN+U (U = 1.7 eV on Mn and 1.4 eV on Ti)", "starting_structure": "a calculated one from the Alexandria database"}, "values": {"filled_shells": {"Ba 5p": {"electrons_per_atom": 5.9, "centre_eV": -11.03, "lower_mark_eV": -11.1, "upper_mark_eV": -10.3}, "Mn 3d": {"electrons_per_atom": 4.9, "centre_eV": -3.49, "lower_mark_eV": -5.5, "upper_mark_eV": -1.1}, "Ti 3d": {"electrons_per_atom": 2.0, "centre_eV": -3.36, "lower_mark_eV": -5.8, "upper_mark_eV": -1.9}, "Si 3p": {"electrons_per_atom": 0.9, "centre_eV": -5.01, "lower_mark_eV": -7.2, "upper_mark_eV": -2.6}, "O 2p": {"electrons_per_atom": 5.1, "centre_eV": -3.15, "lower_mark_eV": -6.0, "upper_mark_eV": -1.1}}, "shares_within_0.3_eV_of_the_valence_band_top_percent": {"O 2p": 65, "Mn 3d": 32, "Si 3p": 1, "the rest": 3}, "shares_within_0.3_eV_of_the_conduction_band_bottom_percent": {"O 2p": 60, "Mn 3d": 36, "the rest": 4}, "shares_of_the_highest_filled_state_percent": {"O 2p": 55, "Mn 3d": 41, "Si 3p": 1, "the rest": 2}, "shares_of_the_lowest_empty_state_percent": {"O 2p": 63, "Mn 3d": 33, "the rest": 4}, "other_spins_edge_below_the_valence_band_top_eV": 0.69, "other_spins_edge_above_the_conduction_band_bottom_eV": 2.81, "top_and_bottom_have_opposite_spins": false}, "ground_state": {"method": "r²SCAN+U", "program": "our DFT code", "energy_above_hull_meV_per_atom": 87, "magnetic_order": "ferromagnetic", "kind_of_order_is_decided_in_this_method": false}, "notes_on_the_results": {"notes": ["The highest energy at which Ba 5p holds most of the states is −10.75 eV, and the next band begins 1.85 eV above that.", "The remaining notes are on the crystal's structure and ground state.", "The magnetic order is undecided, since the lowest states are too close to rank with confidence.", "The electrons with a U may settle in several states, and this is the lowest that a search found in this cell."]}, "run_times": {"this_property": ["Our DFT code, r²SCAN+U single point with density of states, 2 runs (32 atoms, 90 k-points, 440-point k-mesh for the density of states, spin-polarised): 2.5 to 5.5 min each on 16 vCPUs (AMD EPYC).", "Of these, the runs added for the analysis of the shells (methods run: r²SCAN+U) used 41 vCPU-minutes.", "Of these, the runs added for the analysis of the band edges (methods run: r²SCAN+U) used 87 vCPU-minutes.", "A calculation may also rest on runs that weren't added for it."]}}